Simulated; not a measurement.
{"formula": "CaIrGaSn", "space_group": "C2/m", "property": "Bader charges", "method": {"name": "r²SCAN, with Bader's analysis of the density", "program": "our DFT code", "known_error": "In our tests on over 100 crystals, our DFT code's and VASP's mean charges of an element differed by 0.01 e in the median, and by about 0.3 e at most, in perchlorates, where our DFT code's match a calculation with all the electrons."}, "notes": ["A Bader charge is not an oxidation state: in a salt it's usually smaller, and in an alloy it also counts how the atoms share the space.", "Our own script averages the atoms' charges, and gives any maximum of the density on a bond between two like atoms of a non-metal or metalloid to those atoms.", "Electrons between the atoms, as in an electride, count as an atom's unless the density has a maximum there.", "The values leave out spin–orbit coupling."], "values": {"mean_charges_e": {"Ca": 1.4, "Ir": -1.62, "Ga": 0.09, "Sn": 0.13}, "mean_basin_volumes_Å3": {"Ca": 13.9, "Ir": 26.3, "Ga": 18.9, "Sn": 24.3}}, "structure": {"cell": {"a": 10.725, "b": 4.231, "c": 7.352, "beta": 90.58}, "sites": [["Ca", "4i", 0.0658, 0, 0.273], ["Ir", "4i", 0.2126, 0, 0.7395], ["Ga", "4i", 0.3377, 0, 0.4467], ["Sn", "4i", 0.3556, 0, 0.0498]], "relaxed_in": "r²SCAN", "starting_structure": "a calculated one from the Open Quantum Materials Database"}, "ground_state": {"method": "r²SCAN", "program": "our DFT code", "energy_above_hull_meV_per_atom": 17, "magnetic_order": "none"}, "run_times": {"this_property": ["Our DFT code, r²SCAN single point with Bader charges (8 atoms, 540 k-points): 25 s on 16 vCPUs (Intel Xeon)."]}}